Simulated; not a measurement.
{"formula": "Ti2NiRuSb2", "space_group": "I-42d", "property": "Raman spectrum", "method": {"name": "harmonic modes at Γ, from force constants, Born charges and Raman tensors by perturbation theory in r²SCAN, with Placzek's formula for a powder's areas at 532 nm and 300 K, off resonance", "program": "The DFT code, with our own scripts for the modes, their symmetries and their areas", "known_error": "In our tests on 40 insulators, half of 110 measured Raman lines were met within 1.4%, and nine in ten within 7%; the line of largest area was the one that is measured strongest in 8 of 10 crystals (whose spectra we took from memory), and no efficiency was set against a measured one."}, "notes": ["Strongest means of largest area. Widths aren't calculated, and a narrow line may stand taller.", "Only a few kinds of bond are examined in naming a mode's motion, so it may also stretch others.", "Stability away from Γ wasn't calculated.", "The values leave out spin–orbit coupling."], "caution": "Some of these results are doubtful; see the notes after them.", "values": {"lines_allowed_by_symmetry": 20, "strongest_line_cm-1": 244, "strongest_line_percent_of_area": 36, "strongest_line_efficiency_1e-9_per_cm_per_sr": 6100, "total_efficiency_1e-9_per_cm_per_sr": 17000, "lines": [{"frequency_cm-1": 110, "symmetry": "E", "area_percent_of_strongest": 2, "kinetic_energy_and_motion": "Sb 65%, Ru 16%"}, {"frequency_cm-1": 110, "symmetry": "B2", "area_percent_of_strongest": 4, "kinetic_energy_and_motion": "Sb 65%"}, {"frequency_cm-1": 117, "symmetry": "B1", "area_percent_of_strongest": 3, "kinetic_energy_and_motion": "Sb 67%"}, {"frequency_cm-1": 132, "symmetry": "A1", "area_percent_of_strongest": 13, "kinetic_energy_and_motion": "Sb 79%, Ti 21%"}, {"frequency_cm-1": 140, "symmetry": "E", "area_percent_of_strongest": "<1", "kinetic_energy_and_motion": "Sb 77%"}, {"frequency_cm-1": 195, "symmetry": "E", "area_percent_of_strongest": 9, "kinetic_energy_and_motion": "Ru 57%, Ti 18%; stretches Ru–Sb"}, {"frequency_cm-1": 196, "symmetry": "B2", "area_percent_of_strongest": 1, "kinetic_energy_and_motion": "Ru 37%, Ti 31%, Ni 23%; stretches Ru–Sb"}, {"frequency_cm-1": 197, "symmetry": "B1", "area_percent_of_strongest": "<1", "kinetic_energy_and_motion": "Ti 34%, Ru 32%, Ni 30%"}, {"frequency_cm-1": 205, "symmetry": "E", "area_percent_of_strongest": 6, "kinetic_energy_and_motion": "Ni 48%, Ti 21%, Ru 20%; stretches Ni–Sb and Ru–Sb"}, {"frequency_cm-1": 216, "symmetry": "B2", "area_percent_of_strongest": 14, "kinetic_energy_and_motion": "Sb 49%, Ti 28%, Ni 17%"}, {"frequency_cm-1": 217, "symmetry": "E", "area_percent_of_strongest": 22, "kinetic_energy_and_motion": "Ni 37%, Sb 33%, Ti 23%; stretches Ni–Sb"}, {"frequency_cm-1": 232, "symmetry": "E", "area_percent_of_strongest": 4, "kinetic_energy_and_motion": "Ti 63%, Sb 15%"}, {"frequency_cm-1": 234, "symmetry": "E", "area_percent_of_strongest": 11, "kinetic_energy_and_motion": "Ni 52%, Ti 17%, Sb 17%; stretches Ni–Sb"}, {"frequency_cm-1": 235, "symmetry": "B1", "area_percent_of_strongest": "<1", "kinetic_energy_and_motion": "Ru 50%, Ni 50%"}, {"frequency_cm-1": 241, "symmetry": "B2", "area_percent_of_strongest": 47, "kinetic_energy_and_motion": "Ti 49%, Ni 35%"}, {"frequency_cm-1": 244, "symmetry": "E", "area_percent_of_strongest": 100, "kinetic_energy_and_motion": "Ti 58%, Ru 30%"}, {"frequency_cm-1": 251, "symmetry": "B1", "area_percent_of_strongest": 16, "kinetic_energy_and_motion": "Ti 54%, Sb 29%"}, {"frequency_cm-1": 252, "symmetry": "E", "area_percent_of_strongest": 7, "kinetic_energy_and_motion": "Ti 71%, Sb 18%"}, {"frequency_cm-1": 256, "symmetry": "B2", "area_percent_of_strongest": 11, "kinetic_energy_and_motion": "Ti 62%, Sb 25%"}, {"frequency_cm-1": 274, "symmetry": "A1", "area_percent_of_strongest": 12, "kinetic_energy_and_motion": "Ti 79%, Sb 21%"}], "optical_modes_by_where_symmetry_allows_them": {"Raman": "2A1 + 4B1", "Raman and infrared": "5B2 + 9E", "neither Raman nor infrared": "4A2"}, "mean_electronic_permittivity": 19.72}, "structure": {"cell": {"a": 6.019, "c": 12.003}, "sites": [["Ti", "8d", 0.2546, 0.25, 0.125], ["Ni", "4a", 0, 0, 0], ["Ru", "4b", 0, 0, 0.5], ["Sb", "8d", 0.7622, 0.25, 0.125]], "relaxed_in": "r²SCAN", "starting_structure": "a calculated one from the Open Quantum Materials Database"}, "ground_state": {"method": "r²SCAN", "program": "dft", "energy_above_hull_meV_per_atom": 0, "magnetic_order": "none"}, "notes_on_the_results": {"notes": ["With a least direct gap of only 0.71 eV in r²SCAN, the Raman strengths are rough, and in our test a gap of 1.2 eV gave ZnO the wrong strongest line. They grow fast as a gap narrows, so any error in the gap shows in them, and a laser of 2.33 eV that is near the real gap, or above it, gives other strengths, by resonance.", "Polar modes are given at their transverse frequencies, with only the Raman area that is scattered within about 15 cm⁻¹ of those. Their longitudinal and oblique waves scatter at other frequencies, up to 294 cm⁻¹, and are left out of the lines, the total and the shares.", "The remaining notes are on the crystal's structure and ground state.", "Without spin–orbit coupling, a narrow gap in r²SCAN of a compound of Sb, Te, Hg or Tl can be too wide as well as too narrow."]}, "run_times": {"this_property": ["r²SCAN DFPT Γ-point phonons, permittivity and Born charges with their ground state (12 atoms, 200 k-points, further k-points of its own for the field's response): 89 s on 16 vCPUs (AMD EPYC).", "r²SCAN DFPT Raman tensors and χ⁽²⁾ with their ground state (12 atoms, 4×4×4 k-mesh, 6×6×6 k-mesh for the density and further k-points of its own for the field's response): 3.2 min on 16 vCPUs (Intel Xeon).", "Together these used 75 vCPU-minutes."]}}